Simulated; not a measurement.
{"series": "On MnCl₂(10-14), one Mn atom takes one CH₃ after another", "what_changes": "their number", "about": "These values are gathered from the members' own records, and the series may have further members that aren't given here. A pair of members is compared in the methods that have both. The methods disagree on it if two put it in opposite orders, each by more than any stated margin, and it's otherwise too close to tell if one is within that margin. Signs are counted likewise. A percentage is null where the mean size is within the margin. Agreement between methods doesn't show that they're right.", "quantities": [{"quantity": "the energy to take up the last ligand from its acid, in eV", "methods_and_checks": ["A model of a step in thermal atomic layer etching. Materials and reagents are varied systematically, so this pair needn't be a known or workable etch. Each value is the energy of its equation's right side less the left, so a large positive one is a very unfavourable step. What isn't in square brackets is a gas. Each gas is the one written molecule, though some would condense or form dimers, as those of Al and Ga do strongly. Plane-wave PAW DFT, with no zero-point terms. Learned potentials proposed the structures, r²SCAN+rVV10 converged them, and any other method is a single point on those. RPBE has no dispersion term, so can put a state that dispersion binds, as it does a large adsorbed molecule, far too high. This sort missed our check against the temperatures at which chlorosilanes and TiCl₄ begin to etch fluoride powders, which tests only an order. Over 17 cases, the energy of an atom's whole removal from one flat face in r²SCAN+rVV10 put 28 of 38 like pairs (74%) in the measured order, where the mark was 75% and chance gives 50%. Those cases rest on seven slabs, and no other ligand or sort of surface was tested. With two or more ligands on the atom, one search alone can miss a far lower form. "], "members": [{"member": "1", "note": "[surface] + CH₄ → [Mn with 1 CH₃] + HCl.", "r²SCAN+rVV10": 2.71, "HSE06-D3(BJ)": 2.68, "rev-vdW-DF2": 2.59, "RPBE": 2.57, "ωB97M-V": 2.66}, {"member": "2", "note": "[Mn with 1 CH₃] + CH₄ → [Mn with 2 CH₃] + HCl. By a learned potential, the surface with 2 CH₃ on its Mn atom and 2 Cl fewer is metastable by about 0.2 eV.", "r²SCAN+rVV10": 2.68, "HSE06-D3(BJ)": 2.68, "rev-vdW-DF2": 2.52, "RPBE": 2.54, "ωB97M-V": 2.7}], "agreement": {"margin": 0.03, "all methods but RPBE": {"on_each_member's_sign": {"agree": 2, "disagree": 0}, "on_each_pair's_order": {"agree": 0, "disagree": 1}}, "all methods": {"on_each_member's_sign": {"agree": 2, "disagree": 0}, "on_each_pair's_order": {"agree": 0, "disagree": 1}}, "HSE06-D3(BJ) against r²SCAN+rVV10": {"on_each_member's_sign": {"agree": 2, "disagree": 0}, "on_each_pair's_order": {"agree": 0, "disagree": 0, "too_close_to_tell": 1}, "mean_difference": -0.015, "mean_absolute_difference_as_percent_of_the_mean_size": 0.6, "mean_absolute_difference_in_changes_between_members_as_percent_of_their_mean_size": null}, "rev-vdW-DF2 against r²SCAN+rVV10": {"on_each_member's_sign": {"agree": 2, "disagree": 0}, "on_each_pair's_order": {"agree": 0, "disagree": 0, "too_close_to_tell": 1}, "mean_difference": -0.14, "mean_absolute_difference_as_percent_of_the_mean_size": 5.2, "mean_absolute_difference_in_changes_between_members_as_percent_of_their_mean_size": null}, "ωB97M-V against r²SCAN+rVV10": {"on_each_member's_sign": {"agree": 2, "disagree": 0}, "on_each_pair's_order": {"agree": 0, "disagree": 0, "too_close_to_tell": 1}, "mean_difference": -0.015, "mean_absolute_difference_as_percent_of_the_mean_size": 1.3, "mean_absolute_difference_in_changes_between_members_as_percent_of_their_mean_size": null}, "RPBE against r²SCAN+rVV10": {"on_each_member's_sign": {"agree": 2, "disagree": 0}, "on_each_pair's_order": {"agree": 0, "disagree": 0, "too_close_to_tell": 1}, "mean_difference": -0.14, "mean_absolute_difference_as_percent_of_the_mean_size": 5.2, "mean_absolute_difference_in_changes_between_members_as_percent_of_their_mean_size": null}}}, {"quantity": "the energy for the atom to leave with its ligands, in eV", "methods_and_checks": ["A model of a step in thermal atomic layer etching. Materials and reagents are varied systematically, so this pair needn't be a known or workable etch. Each value is the energy of its equation's right side less the left, so a large positive one is a very unfavourable step. What isn't in square brackets is a gas. Each gas is the one written molecule, though some would condense or form dimers, as those of Al and Ga do strongly. Plane-wave PAW DFT, with no zero-point terms. Learned potentials proposed the structures, r²SCAN+rVV10 converged them, and any other method is a single point on those. RPBE has no dispersion term, so can put a state that dispersion binds, as it does a large adsorbed molecule, far too high. This sort missed our check against the temperatures at which chlorosilanes and TiCl₄ begin to etch fluoride powders, which tests only an order. Over 17 cases, the energy of an atom's whole removal from one flat face in r²SCAN+rVV10 put 28 of 38 like pairs (74%) in the measured order, where the mark was 75% and chance gives 50%. Those cases rest on seven slabs, and no other ligand or sort of surface was tested. With two or more ligands on the atom, one search alone can miss a far lower form. "], "members": [{"member": "1", "note": "[Mn with 1 CH₃] → [vacancy] + MnCl(CH₃).", "r²SCAN+rVV10": 2.2, "HSE06-D3(BJ)": 2.36, "rev-vdW-DF2": 1.75, "RPBE": 0.5, "ωB97M-V": 2.48}, {"member": "2", "note": "[Mn with 2 CH₃] → [vacancy] + Mn(CH₃)₂. By a learned potential, the surface with 2 CH₃ on its Mn atom and 2 Cl fewer is metastable by about 0.2 eV.", "r²SCAN+rVV10": 1.88, "HSE06-D3(BJ)": 1.96, "rev-vdW-DF2": 1.53, "RPBE": 0.22, "ωB97M-V": 2.05}], "agreement": {"margin": 0.03, "all methods but RPBE": {"on_each_member's_sign": {"agree": 2, "disagree": 0}, "on_each_pair's_order": {"agree": 1, "disagree": 0}}, "all methods": {"on_each_member's_sign": {"agree": 2, "disagree": 0}, "on_each_pair's_order": {"agree": 1, "disagree": 0}}, "HSE06-D3(BJ) against r²SCAN+rVV10": {"on_each_member's_sign": {"agree": 2, "disagree": 0}, "on_each_pair's_order": {"agree": 1, "disagree": 0}, "mean_difference": 0.12, "mean_absolute_difference_as_percent_of_the_mean_size": 5.9, "mean_absolute_difference_in_changes_between_members_as_percent_of_their_mean_size": 25.0}, "rev-vdW-DF2 against r²SCAN+rVV10": {"on_each_member's_sign": {"agree": 2, "disagree": 0}, "on_each_pair's_order": {"agree": 1, "disagree": 0}, "mean_difference": -0.4, "mean_absolute_difference_as_percent_of_the_mean_size": 19.6, "mean_absolute_difference_in_changes_between_members_as_percent_of_their_mean_size": 31.3}, "ωB97M-V against r²SCAN+rVV10": {"on_each_member's_sign": {"agree": 2, "disagree": 0}, "on_each_pair's_order": {"agree": 1, "disagree": 0}, "mean_difference": 0.225, "mean_absolute_difference_as_percent_of_the_mean_size": 11.0, "mean_absolute_difference_in_changes_between_members_as_percent_of_their_mean_size": 34.4}, "RPBE against r²SCAN+rVV10": {"on_each_member's_sign": {"agree": 2, "disagree": 0}, "on_each_pair's_order": {"agree": 1, "disagree": 0}, "mean_difference": -1.68, "mean_absolute_difference_as_percent_of_the_mean_size": 82.4, "mean_absolute_difference_in_changes_between_members_as_percent_of_their_mean_size": 12.5}}}, {"quantity": "the energy of the whole removal from this site, in eV", "methods_and_checks": ["A model of a step in thermal atomic layer etching. Materials and reagents are varied systematically, so this pair needn't be a known or workable etch. Each value is the energy of its equation's right side less the left, so a large positive one is a very unfavourable step. What isn't in square brackets is a gas. Each gas is the one written molecule, though some would condense or form dimers, as those of Al and Ga do strongly. Plane-wave PAW DFT, with no zero-point terms. Learned potentials proposed the structures, r²SCAN+rVV10 converged them, and any other method is a single point on those. RPBE has no dispersion term, so can put a state that dispersion binds, as it does a large adsorbed molecule, far too high. This sort missed our check against the temperatures at which chlorosilanes and TiCl₄ begin to etch fluoride powders, which tests only an order. Over 17 cases, the energy of an atom's whole removal from one flat face in r²SCAN+rVV10 put 28 of 38 like pairs (74%) in the measured order, where the mark was 75% and chance gives 50%. Those cases rest on seven slabs, and no other ligand or sort of surface was tested. With two or more ligands on the atom, one search alone can miss a far lower form. "], "members": [{"member": "1", "note": "[surface] + CH₄ → [vacancy] + MnCl(CH₃) + HCl.", "r²SCAN+rVV10": 4.9, "HSE06-D3(BJ)": 5.05, "rev-vdW-DF2": 4.33, "RPBE": 3.07, "ωB97M-V": 5.14}, {"member": "2", "note": "[surface] + 2 CH₄ → [vacancy] + Mn(CH₃)₂ + 2 HCl.", "r²SCAN+rVV10": 7.26, "HSE06-D3(BJ)": 7.33, "rev-vdW-DF2": 6.63, "RPBE": 5.34, "ωB97M-V": 7.41}], "agreement": {"margin": 0.03, "all methods but RPBE": {"on_each_member's_sign": {"agree": 2, "disagree": 0}, "on_each_pair's_order": {"agree": 1, "disagree": 0}}, "all methods": {"on_each_member's_sign": {"agree": 2, "disagree": 0}, "on_each_pair's_order": {"agree": 1, "disagree": 0}}, "HSE06-D3(BJ) against r²SCAN+rVV10": {"on_each_member's_sign": {"agree": 2, "disagree": 0}, "on_each_pair's_order": {"agree": 1, "disagree": 0}, "mean_difference": 0.11, "mean_absolute_difference_as_percent_of_the_mean_size": 1.8, "mean_absolute_difference_in_changes_between_members_as_percent_of_their_mean_size": 3.4}, "rev-vdW-DF2 against r²SCAN+rVV10": {"on_each_member's_sign": {"agree": 2, "disagree": 0}, "on_each_pair's_order": {"agree": 1, "disagree": 0}, "mean_difference": -0.6, "mean_absolute_difference_as_percent_of_the_mean_size": 9.9, "mean_absolute_difference_in_changes_between_members_as_percent_of_their_mean_size": 2.5}, "ωB97M-V against r²SCAN+rVV10": {"on_each_member's_sign": {"agree": 2, "disagree": 0}, "on_each_pair's_order": {"agree": 1, "disagree": 0}, "mean_difference": 0.195, "mean_absolute_difference_as_percent_of_the_mean_size": 3.2, "mean_absolute_difference_in_changes_between_members_as_percent_of_their_mean_size": 3.8}, "RPBE against r²SCAN+rVV10": {"on_each_member's_sign": {"agree": 2, "disagree": 0}, "on_each_pair's_order": {"agree": 1, "disagree": 0}, "mean_difference": -1.88, "mean_absolute_difference_as_percent_of_the_mean_size": 30.8, "mean_absolute_difference_in_changes_between_members_as_percent_of_their_mean_size": 3.8}}}, {"quantity": "the energy of the whole removal from the bulk crystal, in eV", "methods_and_checks": ["A model of a step in thermal atomic layer etching. Materials and reagents are varied systematically, so this pair needn't be a known or workable etch. Each value is the energy of its equation's right side less the left, so a large positive one is a very unfavourable step. What isn't in square brackets is a gas. Each gas is the one written molecule, though some would condense or form dimers, as those of Al and Ga do strongly. Plane-wave PAW DFT, with no zero-point terms. Learned potentials proposed the structures, r²SCAN+rVV10 converged them, and any other method is a single point on those. RPBE has no dispersion term, so can put a state that dispersion binds, as it does a large adsorbed molecule, far too high. This sort missed our check against the temperatures at which chlorosilanes and TiCl₄ begin to etch fluoride powders, which tests only an order. Over 17 cases, the energy of an atom's whole removal from one flat face in r²SCAN+rVV10 put 28 of 38 like pairs (74%) in the measured order, where the mark was 75% and chance gives 50%. Those cases rest on seven slabs, and no other ligand or sort of surface was tested. With two or more ligands on the atom, one search alone can miss a far lower form. "], "members": [{"member": "1", "note": "[Mn's share of the crystal] + CH₄ → MnCl(CH₃) + HCl.", "r²SCAN+rVV10": 4.39, "HSE06-D3(BJ)": 4.44, "rev-vdW-DF2": 3.92, "RPBE": 2.87, "ωB97M-V": 4.52}, {"member": "2", "note": "[Mn's share of the crystal] + 2 CH₄ → Mn(CH₃)₂ + 2 HCl.", "r²SCAN+rVV10": 6.74, "HSE06-D3(BJ)": 6.73, "rev-vdW-DF2": 6.22, "RPBE": 5.13, "ωB97M-V": 6.79}], "agreement": {"margin": 0.03, "all methods but RPBE": {"on_each_member's_sign": {"agree": 2, "disagree": 0}, "on_each_pair's_order": {"agree": 1, "disagree": 0}}, "all methods": {"on_each_member's_sign": {"agree": 2, "disagree": 0}, "on_each_pair's_order": {"agree": 1, "disagree": 0}}, "HSE06-D3(BJ) against r²SCAN+rVV10": {"on_each_member's_sign": {"agree": 2, "disagree": 0}, "on_each_pair's_order": {"agree": 1, "disagree": 0}, "mean_difference": 0.02, "mean_absolute_difference_as_percent_of_the_mean_size": 0.5, "mean_absolute_difference_in_changes_between_members_as_percent_of_their_mean_size": 2.6}, "rev-vdW-DF2 against r²SCAN+rVV10": {"on_each_member's_sign": {"agree": 2, "disagree": 0}, "on_each_pair's_order": {"agree": 1, "disagree": 0}, "mean_difference": -0.495, "mean_absolute_difference_as_percent_of_the_mean_size": 8.9, "mean_absolute_difference_in_changes_between_members_as_percent_of_their_mean_size": 2.1}, "ωB97M-V against r²SCAN+rVV10": {"on_each_member's_sign": {"agree": 2, "disagree": 0}, "on_each_pair's_order": {"agree": 1, "disagree": 0}, "mean_difference": 0.09, "mean_absolute_difference_as_percent_of_the_mean_size": 1.6, "mean_absolute_difference_in_changes_between_members_as_percent_of_their_mean_size": 3.4}, "RPBE against r²SCAN+rVV10": {"on_each_member's_sign": {"agree": 2, "disagree": 0}, "on_each_pair's_order": {"agree": 1, "disagree": 0}, "mean_difference": -1.56, "mean_absolute_difference_as_percent_of_the_mean_size": 28.1, "mean_absolute_difference_in_changes_between_members_as_percent_of_their_mean_size": 3.8}}}]}